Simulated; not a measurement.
{"formula": "Ba2Ag3Ga", "space_group": "Imm2", "property": "magnetic ground state among collinear orders", "method": {"name": "r²SCAN", "program": "dft", "known_error": "On metals with no moment on V to Ni or in an f shell in our tests, it told rightly whether a magnet has a net moment or is an antiferromagnet in 4 of 7, gave moments to 7 of 18 that have no magnetic order, and made weak magnets' moments several times too large. Its competing phases and elements may have used any of our builds. Put on one zero, their energies agreed within 0.13 meV per atom in nine of ten, but about one magnetic run in fifty ended in another state."}, "notes": ["The moments are spins alone, and a site's is that within a sphere whose radius is about 0.4 of its atom's shortest bond.", "r²SCAN can give a metal moments that are too large, or that the real one lacks, and can choose the wrong order."], "caution": "Some of these results are doubtful; see the notes after them.", "values": {"magnetic_order": "ferromagnetic", "kind_of_order_is_decided_in_this_method": false, "net_moment_μB_per_formula_unit": 0.56, "magnetisation_T": 0.036, "site_moments_μB": {"Ba": 0.03, "Ga": 0.11}, "spin_polarisation_at_fermi_level_percent": -15, "list_of_orders": [{"order": "parallel spins", "energy_meV_per_magnetic_atom": 0}, {"order": "no moments", "energy_meV_per_magnetic_atom": 28}]}, "structure": {"cell": {"a": 4.774, "b": 9.121, "c": 8.177}, "sites": [["Ba", "4d", 0, 0.2524, 0], ["Ag", "2a", 0, 0, 0.3185], ["Ag", "2a", 0, 0, 0.6648], ["Ag", "2b", 0, 0.5, 0.3492], ["Ga", "2b", 0, 0.5, 0.6742]], "relaxed_in": "r²SCAN", "starting_structure": "a calculated one, made by putting other elements into a structure from the Materials Project or the Crystallography Open Database and relaxing it with the learned potential PET-OMat"}, "ground_state": {"method": "r²SCAN", "program": "dft", "energy_above_hull_meV_per_atom": 50}, "notes_on_the_results": {"notes": ["A rougher run with slight opposed spins ended close enough in energy to parallel spins that those may not be the lowest, so the kind of order isn't decided.", "By their coarse meshes of k-points, the list's energies can be several meV off.", "The polarisation is averaged over about 0.1 eV, and is negative since it favours the minority spin.", "This is the lowest state found from five collinear starts. The list's distances and energies, per Ga, are from rougher runs with fewer k-points, on the structure relaxed from parallel spins. With the full k-points, and relaxed only where that promised a gain, the best other state lies 23 meV per Ga higher. Most of the moment lies outside the spheres of the atoms that count as magnetic, so these energies aren't couplings between those atoms' spins. One rougher run, whose opposed spins are slight within the atomic spheres, ended 10.8 meV per Ga above parallel spins, and isn't counted among the other states. So parallel spins may lead by less or not at all."]}}